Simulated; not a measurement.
{"formula": "C11H16O5", "space_group": "P-1", "property": "band gap", "method": {"name": "HSE06, without phonons or spin–orbit coupling, but for the values that name the coupling", "program": "dft", "known_error": "In our tests on crystals of molecules or rare-gas atoms, HSE06's gap was 2 to 4.6 eV narrower than our G₀W₀'s and 3.8 narrower than one measured band gap, though 0.3 above one edge of absorption."}, "notes": ["Coordinates of k are in the reciprocal axes of the conventional cell."], "structure": {"cell": {"a": 7.787, "b": 8.056, "c": 9.343, "alpha": 109.18, "beta": 107.93, "gamma": 93.87}, "sites": [["C", "2i", 0.0123, 0.1176, 0.2123], ["C", "2i", 0.0448, 0.7155, 0.8208], ["C", "2i", 0.0714, 0.1798, 0.3937], ["C", "2i", 0.1232, 0.4372, 0.2581], ["C", "2i", 0.2278, 0.4682, 0.4361], ["C", "2i", 0.2479, 0.4206, 0.1592], ["C", "2i", 0.259, 0.2962, 0.4723], ["C", "2i", 0.2582, 0.3493, 0.8972], ["C", "2i", 0.2742, 0.8963, 0.3126], ["C", "2i", 0.3198, 0.0565, 0.2698], ["C", "2i", 0.4649, 0.035, 0.1921], ["H", "2i", 0.0721, 0.5604, 0.2567], ["H", "2i", 0.1018, 0.7493, 0.951], ["H", "2i", 0.1017, 0.9967, 0.8492], ["H", "2i", 0.1523, 0.6769, 0.7705], ["H", "2i", 0.1481, 0.5364, 0.5077], ["H", "2i", 0.1618, 0.283, 0.7738], ["H", "2i", 0.1808, 0.9158, 0.3806], ["H", "2i", 0.2094, 0.7796, 0.2012], ["H", "2i", 0.311, 0.3309, 0.6029], ["H", "2i", 0.3248, 0.4817, 0.9152], ["H", "2i", 0.3606, 0.5564, 0.4811], ["H", "2i", 0.3636, 0.2704, 0.9237], ["H", "2i", 0.3991, 0.8681, 0.386], ["H", "2i", 0.4196, 0.9139, 0.0834], ["H", "2i", 0.4066, 0.9732, 0.7229], ["H", "2i", 0.488, 0.1512, 0.1603], ["O", "2i", 0.0331, 0.8316, 0.5351], ["O", "2i", 0.1509, 0.362, 0.9997], ["O", "2i", 0.162, 0.0808, 0.1563], ["O", "2i", 0.3915, 0.2162, 0.4096], ["O", "2i", 0.4135, 0.4659, 0.2136]], "relaxed_in": "r²SCAN+rVV10", "starting_structure": "a measured one from the Crystallography Open Database"}, "values": {"band_gap_eV": 5.21, "gap_type": "indirect, but nearly direct", "valence_top_at": "zone-boundary point k = (0, 0.5, 0)", "conduction_bottom_at": "zone-boundary point k = (0, 0.5, −0.5)", "least_direct_gap_eV": 5.24, "least_direct_gap_at": "zone-boundary point k = (0, 0.5, −0.5)", "band_gap_with_spin_orbit_eV": 5.21}, "ground_state": {"method": "r²SCAN+rVV10", "program": "dft", "energy_above_hull_meV_per_atom": 198, "band_gap_eV": 3.88, "magnetic_order": "none"}, "notes_on_the_results": {"notes": ["Spin–orbit coupling doesn't change the gap in r²SCAN on this structure, and so is taken not to change HSE06's.", "The remaining notes are on the crystal's structure and ground state.", "Its volume ends 5% smaller than in the measured structure from which it began. The calculation leaves out thermal and zero-point expansion."]}, "run_times": {"this_property": ["HSE06 single point with band energies (64 atoms, 12 k-points, bands at 7 k-points): 55 s on 16 vCPUs (Intel Xeon).", "r²SCAN single point, 2 runs (64 atoms): 15 s (3×3×3 k-mesh) and 23 s (96 k-points) on 16 vCPUs (Intel Xeon).", "r²SCAN single point with band energies, 2 runs (64 atoms, 3×3×3 k-mesh): 18 s (bands at 92 k-points) and 24 s (bands at 60 k-points) on 16 vCPUs.", "r²SCAN+SOC single point with band energies (64 atoms, 3×3×3 k-mesh, with a search for the band edges over many further k-points): 36 s on 16 vCPUs (Intel Xeon).", "Together these used 46 vCPU-minutes.", "Of these, the runs added for a study of the band edges with spin–orbit coupling (methods run: r²SCAN, r²SCAN+SOC) used 31 vCPU-minutes.", "A calculation may also rest on runs that weren't added for it."]}}